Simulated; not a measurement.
{"formula": "Ti4WAl3", "space_group": "P4/mmm", "property": "magnetic ground state among collinear orders", "method": {"name": "r²SCAN", "program": "dft", "known_error": "On metals with no moment on V to Ni or in an f shell in our tests, it told rightly whether a magnet has a net moment or is an antiferromagnet in 4 of 7, gave moments to 7 of 18 that have no magnetic order, and made weak magnets' moments several times too large. Its competing phases and elements may have used any of our builds. Put on one zero, their energies agreed within 0.13 meV per atom in nine of ten, but about one magnetic run in fifty ended in another state."}, "notes": ["The moments are spins alone, and a site's is that within a sphere whose radius is about 0.4 of its atom's shortest bond.", "The values with spin–orbit coupling rest on a further run, with no atom moved and the spins started along c. All the others leave it out.", "The polarisation is averaged over about 0.1 eV."], "caution": "Some of these results are doubtful; see the notes after them.", "values": {"magnetic_order": "ferromagnetic", "kind_of_order_is_decided_in_this_method": false, "net_moment_μB_per_formula_unit": 0.55, "magnetisation_T": 0.05, "site_moments_μB": {"Ti": 0.11}, "spin_polarisation_at_fermi_level_percent": 40, "with_spin_orbit": {"net_spin_moment_μB_per_formula_unit": 0.43}, "without_it_on_the_same_k_points": {"net_spin_moment_μB_per_formula_unit": 0.43}, "list_of_orders": [{"order": "parallel spins", "energy_meV_per_magnetic_atom": 0}, {"order": "no moments", "energy_meV_per_magnetic_atom": 1.0}]}, "structure": {"cell": {"a": 4.509, "c": 6.273}, "sites": [["Ti", "4i", 0, 0.5, 0.2456], ["W", "1a", 0, 0, 0], ["Al", "1b", 0, 0, 0.5], ["Al", "1c", 0.5, 0.5, 0], ["Al", "1d", 0.5, 0.5, 0.5]], "relaxed_in": "r²SCAN", "starting_structure": "a calculated one from the Alexandria database"}, "ground_state": {"method": "r²SCAN", "program": "dft", "energy_above_hull_meV_per_atom": 35}, "notes_on_the_results": {"notes": ["By their coarse meshes of k-points, the list's energies can be several meV off.", "The crystal's relaxation moved far from the starting structure.", "The crystal's relaxation began in space group Pmma with 16 atoms in the primitive cell, and ended within 0.03 Å of the higher symmetry of space group P4/mmm.", "The magnetic order is undecided, since the lowest states are too close to rank with confidence. One of them has no moments, and the values are for another. DFT often gives a metal weak moments that the real one lacks, so this one's may not be real.", "This is the lowest state found from seven collinear starts. The list's distances and energies, per Ti, are from rougher runs with fewer k-points, on the structure relaxed from parallel spins. With the two compared states relaxed and with the full k-points, the best other state lies 1.0 meV per Ti higher."]}}